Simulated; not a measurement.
{"material": "amorphous SiO₂/largely crystalline HfO₂ with an oxide layer of 75% Tc and 25% Nb", "family": "dipole layers between amorphous silica and largely crystalline hafnia", "design": {"dopant": "Nb", "codopant": "Tc", "share": 75}, "added_cations_1e14_per_cm2": {"Nb": 1.81, "Tc": 5.44}, "method": "Learned potentials made this structure. NEP89 quenched the two films, and PET-MAD relaxed them, and then, with every mass set to 25 u, melted the middle of the stack at 5000 K, held it at 3200 K for 4.5 ps, cooled it to 1400 K in 9 ps and then to 100 K, and relaxed it. r²SCAN at 500 eV (PAW, Γ point, dipole correction) then relaxed it for up to 12 steps, towards 0.12 eV/Å. Atoms tagged 0 stayed where the potentials put them, and those tagged 2 moved as one body. The undoped stacks' and crystalline oxides' values were calculated beforehand in the DFT code, with the same PAW files. A threshold shift is the vacuum step of a blank, which is the same stack with a layer of HfO₂, less this stack's. In trials with Tc alone, no chain of bonds joined the silica to the hafnia in 8 of 11 cells. The shift of such a cell is that of two separate faces with the oxide between them, and not of a bonded gate stack.", "check_against_measurements": "This method missed its check: for six elements, differences between mean shifts were 0.32 V off, where 0.25 was allowed and predicting no change gives 0.44. That supports a large change's direction, and not its size. The other quantities are unchecked. No measured shift was compared for Nb. No measured shift was compared for Tc.", "limits": "There is no silicon channel, gate metal or fixed charge, and the layer was put at the interface by hand. The potentials have no explicit long-range electrostatics. PET-MAD's energies favour large dipoles more than r²SCAN's do, so it probably exaggerates differences between layers. The slab's free faces can set its gap. The melt's height is fixed by an assumed volume for each oxide, which the added thickness mostly repeats.", "note": "This is one small glass. Its step scatters from glass to glass by 0.6 to 1.2 V, depending on the layer, so only the mean of many is a prediction. A state's shares are as the DFT code divides it among the atoms, and another division would give other shares.", "zero_of_the_shifts": "The blank only adds HfO₂ to HfO₂, which should shift nothing, yet its vacuum step lies 0.26 ± 0.05 V from that of the stack with no layer, for an unknown cause. So the zero of these shifts is unsure by about that much, and those from the blank were mostly more negative than the measured ones.", "r2SCAN": {"vacuum_step_hafnia_less_silica_eV": -0.516, "slab_gap_eV": 0.922, "highest_filled_state_shares": {"Si": 0.0, "O": 0.95, "Hf": 0.05, "Tc": 0.0, "Nb": 0.0}, "lowest_empty_state_shares": {"Si": 0.0, "O": 0.46, "Hf": 0.03, "Tc": 0.51, "Nb": 0.0}, "threshold_shift_V": -1.012, "largest_force_left_eV_per_angstrom": 0.362, "dopants": {"Nb": {"effective_coordination_number": 4.57, "oxygen_bond_angstrom": 1.909, "share_of_its_oxygens_on_Si": 0.56, "share_of_its_oxygens_on_Hf": 0.44}, "Tc": {"effective_coordination_number": 3.93, "oxygen_bond_angstrom": 1.72, "share_of_its_oxygens_on_Si": 0.08, "share_of_its_oxygens_on_Hf": 0.32}}, "Si_O_Si_bridges": 44, "oxygens_on_one_Si": 8, "O_O_bonds": 0}, "structure_from_the_learned_potentials": {"cell_angstrom": [10.5, 10.5, 32.0], "elements": "Si O O O O O O O O O Si O Si O O Si Si Si O O O O Si O O O O O Si O O Si O O O Si Si O O O O O O O O Si O Si O O Si Si Si O Si Si Si Si O O Si O O Si O O O Si O O Si O O O Hf Hf Hf O O Hf Hf O O O O Hf O O O Hf O O Hf O O O Hf O O Hf Hf Hf O Hf O O O O Hf O Hf O O O Hf Hf O O O O Hf O Hf O Hf O O O O Hf O O O O O O O Hf O O O O Hf Hf O O O O Tc Nb O O Tc O O Tc Tc O O Tc O Nb O O O O O O O O O O O O Tc O O O", "tags": "1011111110001011000010010010010011111100010010001011111110001100110001112112111111112222111212121212212112212222211121222121221212221121112112221111111111111111111111111111111111", "positions_angstrom": [[6.732, 4.212, 11.63], [1.604, 3.578, 8.752], [9.103, 1.683, 9.536], [10.235, 3.78, 10.58], [7.556, 5.51, 12.062], [8.188, 9.766, 10.04], [7.277, 10.454, 12.467], [5.832, 4.545, 10.319], [5.659, 9.356, 10.654], [5.848, 6.997, 9.114], [1.526, 3.075, 7.218], [8.261, 9.441, 5.487], [8.017, 10.439, 13.909], [1.726, 1.472, 7.153], [9.948, 6.427, 11.892], [0.7, 7.417, 11.692], [8.939, 3.014, 6.134], [4.393, 4.19, 7.16], [9.164, 0.213, 7.61], [5.529, 4.785, 6.102], [4.067, 0.885, 10.746], [5.599, 0.946, 6.316], [9.341, 0.075, 5.993], [0.268, 8.748, 12.479], [7.541, 5.536, 7.672], [2.897, 3.779, 6.555], [7.213, 3.425, 16.39], [0.413, 10.182, 5.731], [8.28, 0.438, 8.931], [2.045, 6.946, 12.451], [4.138, 5.215, 8.393], [7.196, 8.347, 6.12], [2.036, 4.938, 10.936], [7.699, 8.033, 11.903], [0.703, 10.336, 10.424], [9.208, 2.569, 10.852], [1.502, 9.176, 9.584], [7.476, 1.35, 14.567], [1.435, 9.415, 7.971], [3.192, 10.084, 6.083], [8.231, 4.339, 5.43], [9.852, 1.674, 12.022], [5.116, 2.912, 7.856], [6.744, 0.899, 8.646], [8.425, 6.688, 9.809], [7.1, 5.345, 6.112], [7.702, 2.66, 7.157], [7.386, 6.855, 8.616], [3.036, 9.102, 10.117], [7.171, 6.848, 5.432], [1.327, 3.658, 10.32], [4.953, 5.762, 9.684], [3.082, 1.525, 11.861], [7.732, 3.029, 11.239], [4.363, 10.001, 9.929], [8.432, 6.668, 11.424], [7.155, 9.402, 11.244], [1.708, 10.411, 6.714], [7.702, 8.119, 7.649], [9.097, 1.572, 5.342], [4.503, 3.657, 13.656], [5.945, 3.78, 12.946], [4.488, 10.1, 8.312], [6.295, 1.896, 7.454], [0.875, 7.762, 10.1], [3.854, 2.326, 12.999], [5.653, 8.899, 6.137], [4.717, 10.113, 6.703], [10.487, 3.394, 6.644], [1.978, 2.393, 11.073], [2.999, 5.765, 11.923], [4.128, 6.364, 10.93], [4.658, 6.044, 26.658], [0.902, 6.141, 23.073], [1.646, 4.359, 22.447], [6.096, 9.547, 25.131], [5.216, 4.328, 21.932], [4.716, 3.256, 20.355], [3.913, 7.819, 18.421], [2.026, 0.592, 22.533], [3.297, 7.498, 22.589], [1.059, 5.645, 19.083], [6.197, 2.911, 22.983], [8.843, 6.442, 22.512], [2.216, 6.046, 26.607], [0.846, 2.546, 25.126], [9.908, 9.545, 26.658], [4.982, 0.796, 24.84], [1.426, 1.022, 20.629], [8.333, 4.286, 22.647], [9.016, 2.63, 18.931], [10.23, 7.796, 24.843], [5.109, 3.533, 17.186], [4.983, 7.794, 24.844], [4.959, 9.811, 16.868], [10.232, 4.296, 24.842], [4.954, 10.124, 21.61], [2.216, 2.546, 26.599], [3.474, 5.344, 22.482], [8.762, 4.294, 26.235], [6.099, 2.545, 25.136], [10.449, 7.826, 22.21], [9.908, 6.045, 26.658], [7.187, 7.703, 22.339], [6.416, 9.739, 22.993], [4.982, 4.294, 24.844], [2.257, 0.793, 24.644], [8.071, 0.076, 18.327], [0.847, 6.046, 25.132], [2.216, 9.549, 26.604], [3.51, 4.293, 26.232], [7.467, 2.548, 26.614], [7.51, 4.291, 24.651], [2.042, 3.536, 20.679], [3.272, 2.076, 19.865], [0.131, 2.574, 20.294], [7.509, 0.801, 24.651], [10.051, 7.752, 20.163], [7.509, 7.795, 24.65], [4.657, 9.544, 26.655], [3.51, 0.794, 26.23], [3.795, 1.304, 21.777], [6.096, 6.044, 25.134], [2.279, 9.841, 17.566], [3.511, 7.794, 26.233], [7.466, 9.549, 26.604], [8.343, 6.549, 15.191], [2.26, 4.297, 24.645], [0.756, 9.573, 23.037], [8.761, 7.795, 26.234], [9.91, 2.544, 26.655], [10.23, 0.795, 24.84], [1.242, 2.457, 23.044], [5.019, 8.082, 21.67], [4.657, 2.543, 26.658], [6.28, 5.931, 23.013], [5.127, 5.811, 20.428], [8.09, 0.612, 22.538], [7.467, 6.046, 26.607], [5.968, 5.142, 17.962], [9.612, 10.475, 13.863], [2.259, 7.795, 24.649], [0.847, 9.546, 25.13], [8.762, 0.795, 26.234], [7.454, 9.266, 14.874], [2.17, 0.448, 12.72], [3.439, 9.588, 22.846], [9.633, 2.054, 16.301], [7.795, 1.366, 19.336], [6.696, 5.774, 19.597], [8.779, 9.144, 22.332], [3.876, 2.187, 17.937], [10.214, 6.631, 18.819], [3.593, 4.925, 13.162], [3.182, 4.578, 17.2], [8.391, 2.69, 15.376], [7.153, 7.625, 15.673], [6.78, 0.708, 20.878], [9.166, 1.146, 20.789], [3.834, 9.462, 18.083], [10.406, 7.487, 17.39], [0.378, 0.103, 12.324], [8.824, 2.407, 22.99], [4.721, 3.539, 15.232], [4.189, 10.403, 19.64], [1.984, 2.577, 15.669], [0.488, 4.57, 16.598], [7.18, 7.722, 17.363], [9.016, 3.784, 14.28], [8.793, 5.627, 18.742], [7.257, 4.422, 20.917], [5.67, 7.001, 15.191], [1.254, 2.627, 18.46], [7.274, 7.412, 20.34], [1.766, 3.561, 17.005], [6.482, 2.234, 18.598], [1.869, 7.786, 21.399], [10.17, 4.128, 21.538]]}, "structure_after_r2SCAN": {"cell_angstrom": [10.5, 10.5, 32.0], "elements": "Si O O O O O O O O O Si O Si O O Si Si Si O O O O Si O O O O O Si O O Si O O O Si Si O O O O O O O O Si O Si O O Si Si Si O Si Si Si Si O O Si O O Si O O O Si O O Si O O O Hf Hf Hf O O Hf Hf O O O O Hf O O O Hf O O Hf O O O Hf O O Hf Hf Hf O Hf O O O O Hf O Hf O O O Hf Hf O O O O Hf O Hf O Hf O O O O Hf O O O O O O O Hf O O O O Hf Hf O O O O Tc Nb O O Tc O O Tc Tc O O Tc O Nb O O O O O O O O O O O O Tc O O O", "tags": "1011111110001011000010010010010011111100010010001011111110001100110001112112111111112222111212121212212112212222211121222121221212221121112112221111111111111111111111111111111111", "positions_angstrom": [[6.686, 4.267, 11.641], [1.604, 3.578, 8.752], [9.063, 1.711, 9.525], [10.182, 3.839, 10.516], [7.47, 5.595, 12.046], [8.18, 9.774, 10.041], [7.273, 10.58, 12.429], [5.74, 4.569, 10.358], [5.63, 9.427, 10.676], [5.848, 6.997, 9.114], [1.526, 3.075, 7.218], [8.261, 9.441, 5.487], [7.992, 10.734, 13.874], [1.726, 1.472, 7.153], [9.888, 6.506, 11.927], [0.63, 7.503, 11.704], [8.939, 3.014, 6.134], [4.393, 4.19, 7.16], [9.164, 0.213, 7.61], [5.529, 4.785, 6.102], [4.008, 0.953, 10.699], [5.599, 0.946, 6.316], [9.341, 0.075, 5.993], [0.192, 8.841, 12.479], [7.541, 5.536, 7.672], [2.897, 3.779, 6.555], [6.995, 3.986, 16.055], [0.413, 10.182, 5.731], [8.28, 0.438, 8.931], [1.994, 7.039, 12.429], [4.138, 5.215, 8.393], [7.196, 8.347, 6.12], [1.921, 5.082, 10.841], [7.65, 8.107, 11.924], [0.692, 10.42, 10.415], [9.166, 2.628, 10.821], [1.471, 9.234, 9.595], [7.502, 1.715, 14.382], [1.435, 9.415, 7.971], [3.192, 10.084, 6.083], [8.231, 4.339, 5.43], [9.825, 1.758, 11.999], [5.116, 2.912, 7.856], [6.744, 0.899, 8.646], [8.41, 6.728, 9.823], [7.1, 5.345, 6.112], [7.702, 2.66, 7.157], [7.386, 6.855, 8.616], [3.006, 9.146, 10.124], [7.171, 6.848, 5.432], [1.279, 3.736, 10.303], [4.919, 5.795, 9.679], [3.056, 1.597, 11.846], [7.7, 3.106, 11.225], [4.331, 10.045, 9.93], [8.378, 6.742, 11.442], [7.132, 9.477, 11.254], [1.708, 10.411, 6.714], [7.702, 8.119, 7.649], [9.097, 1.572, 5.342], [4.428, 3.756, 13.588], [5.922, 3.844, 12.974], [4.488, 10.1, 8.312], [6.295, 1.896, 7.454], [0.809, 7.839, 10.113], [3.86, 2.371, 12.978], [5.653, 8.899, 6.137], [4.717, 10.113, 6.703], [10.487, 3.394, 6.644], [1.961, 2.526, 11.116], [2.915, 5.869, 11.827], [4.044, 6.47, 10.842], [4.105, 7.155, 26.356], [0.424, 7.272, 22.769], [1.118, 5.466, 22.153], [5.544, 10.658, 24.829], [4.707, 5.44, 21.484], [4.236, 4.315, 19.899], [3.692, 9.117, 17.856], [1.519, 1.683, 22.255], [2.725, 8.572, 22.302], [0.675, 6.956, 18.642], [5.603, 4.071, 22.643], [8.334, 7.536, 22.23], [1.664, 7.157, 26.305], [0.294, 3.657, 24.824], [9.356, 10.656, 26.356], [4.429, 1.908, 24.538], [0.924, 2.105, 20.352], [7.764, 5.425, 22.34], [8.527, 3.59, 18.674], [9.678, 8.907, 24.541], [4.763, 4.198, 17.078], [4.43, 8.906, 24.542], [4.823, 11.226, 16.605], [9.68, 5.408, 24.54], [4.41, 11.151, 21.312], [1.664, 3.657, 26.297], [2.966, 6.433, 22.1], [8.21, 5.405, 25.933], [5.547, 3.656, 24.834], [9.918, 8.937, 21.909], [9.356, 7.156, 26.356], [6.652, 8.778, 22.036], [5.879, 10.832, 22.695], [4.43, 5.405, 24.542], [1.705, 1.904, 24.342], [7.814, 0.916, 18.226], [0.295, 7.157, 24.83], [1.664, 10.66, 26.302], [2.957, 5.404, 25.93], [6.915, 3.659, 26.312], [6.958, 5.402, 24.349], [1.535, 4.618, 20.405], [2.743, 3.108, 19.607], [-0.366, 3.663, 20.058], [6.957, 1.912, 24.349], [9.53, 8.882, 19.861], [6.956, 8.906, 24.348], [4.105, 10.656, 26.353], [2.958, 1.905, 25.928], [3.298, 2.378, 21.493], [5.544, 7.155, 24.832], [2.054, 11.036, 16.903], [2.959, 8.905, 25.931], [6.914, 10.66, 26.302], [7.704, 6.886, 15.379], [1.707, 5.408, 24.343], [0.222, 10.694, 22.74], [8.209, 8.906, 25.932], [9.358, 3.655, 26.353], [9.678, 1.906, 24.538], [0.69, 3.552, 22.73], [4.473, 9.127, 21.383], [4.105, 3.654, 26.356], [5.758, 7.004, 22.688], [4.606, 6.914, 19.909], [7.583, 1.682, 22.29], [6.915, 7.158, 26.304], [5.704, 5.848, 17.629], [9.583, 10.606, 13.874], [1.707, 8.906, 24.347], [0.294, 10.657, 24.828], [8.21, 1.906, 25.932], [7.33, 9.688, 14.942], [2.158, 0.502, 12.69], [2.912, 10.661, 22.562], [9.397, 2.649, 16.236], [7.408, 2.261, 19.113], [6.219, 6.894, 19.18], [8.255, 10.224, 22.076], [3.317, 2.962, 17.686], [9.713, 7.779, 18.503], [3.533, 4.976, 12.995], [2.926, 5.379, 16.863], [8.22, 3.192, 15.182], [6.679, 8.164, 15.711], [6.324, 1.713, 20.594], [8.737, 2.138, 20.561], [3.548, 10.773, 17.623], [9.643, 8.641, 17.058], [0.347, 0.191, 12.332], [8.236, 3.531, 22.645], [4.512, 3.817, 15.163], [3.665, 11.455, 19.359], [1.597, 3.365, 15.428], [0.258, 5.549, 16.173], [6.501, 8.364, 17.406], [8.946, 4.211, 14.073], [8.417, 6.631, 18.563], [6.721, 5.573, 20.586], [5.195, 7.834, 15.002], [0.787, 3.744, 18.199], [6.792, 8.49, 20.076], [1.433, 4.469, 16.676], [6.042, 2.919, 18.252], [1.338, 8.929, 21.092], [9.657, 5.245, 21.242]]}, "run_times": ["melt and quench of 2 cells with the learned potential PET-MAD, 64 runs (178 atoms): 2,289 to 5,426 s each on 4 vCPUs (AMD EPYC, Intel Xeon).", "r²SCAN relaxation, 127 runs (178 atoms): 216 to 880 s each on 16 vCPUs (AMD EPYC, Intel Xeon).", "HSE06 single point, 4 runs (178 atoms): 954 to 1,669 s each on 16 vCPUs (AMD EPYC, Intel Xeon)."]}